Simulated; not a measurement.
{"formula": "MgPtTeO6", "space_group": "P4_2nm", "property": "refractive index and optical absorption", "method": {"name": "r²SCAN by independent particles, moved to HSE06's gap, without excitons, local fields, phonons or spin–orbit coupling", "program": "dft", "known_error": "In our tests on 54 crystals with direct gaps over 1.2 eV, it missed the refractive index measured below the gap by 3% on average, while Abbe numbers were about a quarter too high, and absorption near the edge was often only half the measured."}, "notes": ["The onsets share the error of HSE06's gap. We have no test on such crystals, and in our tests on nine compounds of Pd, Pt or Ir without moments, none an oxide, fluoride or chloride, HSE06 missed the measured gap by 0.3 eV on average, either way."], "caution": "Some of these results are doubtful; see the notes after them.", "values": {"refractive_index_at_long_wavelengths": 2.22, "electronic_permittivity": 4.94, "refractive_index_at_589_nm": 2.31, "refractive_index_at_589_nm_by_polarisation": {"across c": 2.23, "along c": 2.46}, "birefringence_at_long_wavelengths": 0.204, "birefringence_at_589_nm": 0.228, "abbe_number": null, "onset_of_direct_absorption_at_1_per_μm_eV": 3.49, "onset_above_band_gap_eV": 1.13, "onset_of_direct_absorption_at_10_per_μm_eV": 3.98, "direct_absorption_at_589_nm_per_μm": 0, "efficiency_of_an_ideal_solar_cell_0.5_μm_thick_by_direct_absorption_percent": 1.7}, "structure": {"cell": {"a": 4.604, "c": 9.237}, "sites": [["Mg", "2a", 0, 0, 0], ["Pt", "2a", 0, 0, 0.3313], ["Te", "2a", 0, 0, 0.6673], ["O", "4c", 0.1887, 0.1887, 0.5034], ["O", "4c", 0.1921, 0.1921, 0.8272], ["O", "4c", 0.201, 0.201, 0.165]], "relaxed_in": "r²SCAN", "starting_structure": "a guess, made by putting other elements into another crystal's structure, and relaxing or resizing it with learned potentials"}, "ground_state": {"method": "r²SCAN", "program": "dft", "energy_above_hull_meV_per_atom": 0, "magnetic_order": "none"}, "notes_on_the_results": {"notes": ["Every transition is moved up by 1.27 eV, which makes the least direct gap 2.36 eV, as in HSE06. That is also its band gap.", "The transition across r²SCAN's least direct gap, at A, is forbidden or nearly so: its Kane energy 2|p|²/m is under 0.01 eV. The first transition at that point whose mean Kane energy is 1 eV or more lies 2.46 eV higher.", "Direct absorption that is under 1 per μm, but can still matter in a thick piece, begins at the least direct gap of 2.36 eV.", "Some polarisation reaches 1 per μm at 3.43 eV, and at 3.55 eV all of them do, a spread of 0.11 eV. By axis, it is first reached at 3.43 eV across c and 3.55 eV along c.", "Up to 9 eV, the mean ε₂, smoothed by 0.1 eV, has peaks of 4.6 at 4.9 eV and 6.8 at 6.6 eV.", "The mean index rises by 0.0707 from 656 to 486 nm, for an Abbe number of 18.5, which doesn't count, since the crystal absorbs at or near those wavelengths.", "Sunlight (AM1.5G) offers 8.1 mA/cm² above the band gap of 2.36 eV, of which a film 500 nm thick on a mirror, with no reflection at its front, absorbs 0.9. With only the radiative loss of a perfect absorber with that gap, a film's efficiency would be 1.7%. That is as uncertain as the absorption near the edge.", "The shift exceeds the gap that it corrects, so the strength of the absorption near the edge is uncertain. If p, d or f levels of Pt and Te form a band edge, spin–orbit coupling mixes them, which can brighten a weak or forbidden transition, though not one that parity forbids, and can shrink the spread between polarisations.", "Spin–orbit coupling, which is left out, widens the least direct gap by 0.08 eV, and may move the onsets by as much.", "The remaining notes are on the crystal's structure and ground state.", "In our tests on compounds of Rh, Ir, Pd, Pt or Au with oxygen or a halogen, so narrow a gap in r²SCAN was typically 45 to 65% narrower than HSE06's, which may itself be too wide."]}, "run_times": {"this_property": ["HSE06 single point with band energies (18 atoms, 64 k-points, bands at 1 k-point): 23 s on 16 vCPUs (AMD EPYC).", "r²SCAN single point with independent-particle optics (18 atoms, 100 k-points, 50-point k-mesh for the optics, 137 bands, k·p interpolation between the k-points): 60 s on 4 vCPUs (AMD EPYC).", "r²SCAN single point with independent-particle optics (18 atoms, 100 k-points, 1 k-point for the optics, 33 empty bands): 19 s on 4 vCPUs (AMD EPYC).", "Together these used 11 vCPU-minutes."]}}